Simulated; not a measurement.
{"formula": "NiPd2Sb6", "space_group": "P-31m", "property": "plasma frequency and Fermi velocity", "method": {"name": "r²SCAN", "program": "The DFT code and BoltzTraP2 26.3.1", "known_error": "In our tests on 28 metals, its plasma frequencies missed the measured ones by 13% in the median and were mostly too high, most of all in the magnets Fe and FeSn, at 1.7 and 2.6 times the measured."}, "notes": ["BoltzTraP2 interpolated the bands from 860 irreducible k-points. The sums over the Fermi surface are at 300 K, without spin–orbit coupling. The plasma frequency is Drude's, unscreened. All electrons are taken to have one mean free path λ, which isn't calculated. Correlations that make electrons heavier are left out."], "values": {"plasma_frequency_eV": 3.81, "rms_fermi_velocity_1e5_m_per_s": 5.92, "resistivity_times_mean_free_path_1e-16_ohm_m2": 21.5, "lowest_plasma_frequency_eV": 3.67, "highest_plasma_frequency_eV": 4.06, "resistivity_times_mean_free_path_along_best_axis_1e-16_ohm_m2": 19.4, "resistivity_times_mean_free_path_along_worst_axis_1e-16_ohm_m2": 22.7}, "structure": {"cell": {"a": 6.684, "c": 5.39}, "sites": [["Ni", "1a", 0, 0, 0], ["Pd", "2d", "1/3", "2/3", 0.5], ["Sb", "6k", 0.3517, 0, 0.2079]], "relaxed_in": "r²SCAN", "starting_structure": "a calculated one from the Alexandria database"}, "ground_state": {"method": "r²SCAN", "program": "dft", "energy_above_hull_meV_per_atom": 73, "magnetic_order": "none"}, "notes_on_the_results": {"notes": ["The plasma frequency is 3.67 eV in the ab plane and 4.06 along c, with a root mean square of 3.81. On their own k-mesh, these sums have 0.37 states per eV and atom at the Fermi level.", "The resistivity times λ is 22.7 × 10⁻¹⁶ Ω m² in the ab plane and 19.4 along c, with a harmonic mean of 21.5."]}, "run_times": {"this_property": ["r²SCAN single point with band energies (9 atoms, 288 k-points, bands at 56 k-points): 11 s on 4 vCPUs (AMD EPYC).", "r²SCAN single point with band energies, 6 runs (9 atoms, 288 k-points): from 7 s (bands at 138 k-points) to 38 s (bands at 860 k-points) on 16 vCPUs, summing to 2.5 min.", "BoltzTraP2, band interpolation and Boltzmann transport, 4 runs (9 atoms, 6 bands): from 4 s (56 irreducible k-points) to 7 s (860 irreducible k-points) on 4 vCPUs (AMD EPYC), summing to 22 s.", "Together these used 42 vCPU-minutes."]}}